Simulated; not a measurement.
{"formula": "KNiF3", "space_group": "Pm-3m", "property": "the elastic constants, and the bulk, shear and Young's moduli", "method": {"name": "small strains, starting from the crystal as relaxed in rev-vdW-DF2", "program": "VASP 6.6.1", "run_in": "rev-vdW-DF2", "as_run": ["VASP strained the relaxed crystal, in rev-vdW-DF2."], "in_general": "The cell is strained slightly along each independent direction, its atoms are relaxed, and the elastic constants are read from the stresses, in the ground state's own method and magnetic order. The moduli are Hill's means for a dense polycrystal at 0 K. They say how a perfect crystal gives at first, and nothing of when it yields or breaks. Our DFT code, VASP or ABINIT gives the forces and stresses, and our own scripts fit the constants to them. Outside our DFT code they also relax the atoms, and they correct VASP's stress for its cutoff."}, "notes": ["VASP strained the relaxed crystal, in rev-vdW-DF2."], "structure": {"cell": {"a": 4.013}, "sites": [["K", "1a", 0, 0, 0], ["Ni", "1b", 0.5, 0.5, 0.5], ["F", "3c", 0, 0.5, 0.5]], "relaxed_in": "rev-vdW-DF2", "starting_structure": "a measured one from the Crystallography Open Database"}, "values": {"bulk_modulus_in_GPa": 83, "shear_modulus_in_GPa": 42, "Young's_modulus_in_GPa": 109}, "notes_on_the_results": {"notes": ["Elastic constants in GPa (atoms relaxed under strains of about 1%): C₁₁ = 157, C₁₂ = 45.5, C₄₄ = 35.2.", "A polycrystal, by Hill's mean: bulk modulus 82.8 GPa, shear modulus 42.4 GPa, Young's modulus 109 GPa, Poisson's ratio 0.28."]}, "run_times": {"this_calculation": ["The learned potential PET-OMat, finite-difference Hessian to precondition DFT's relaxation, 3 runs (10 atoms): 1 s each on 4 vCPUs (AMD EPYC), summing to 3 s.", "VASP, rev-vdW-DF2 relaxation in a fixed cell for the elastic constants, 3 runs (10 atoms, 5×5×5 k-mesh, spin-polarised, 1 step): 68 s to 2.1 min each on 16 vCPUs (Intel Xeon), summing to 5.2 min.", "Together these used 83 vCPU-minutes."]}}